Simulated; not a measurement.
{"formula": "Zr6FeSb2", "space_group": "P-62m", "property": "surface energy and work function", "of": {"face": "(0 0 0 1)", "termination": "half a plane of Zr3Fe, with Zr3Sb2 at 1.85 Å beneath it as cut"}, "method": {"name": "r²SCAN on a slab", "program": "dft"}, "notes": ["The cut leaves half of one plane on each side, and a face that ends in a whole plane can have very different values.", "The cut breaks 28.7 Zr–Zr (3.30 to 3.70 Å), 11.5 Zr–Sb (3.00 Å) and 5.7 Zr–Fe (2.62 Å) bonds per nm², for the two new faces together.", "The slab is bare and stoichiometric. A learned potential (PET-OMat) chose its cut and starting positions, from which r²SCAN relaxed it.", "The values leave out spin–orbit coupling.", "The remaining notes are on the crystal's structure and ground state.", "r²SCAN can give a metal moments that are too large, or that the real one lacks, and can choose the wrong order."], "caution": "Some of these results are doubtful; see the notes after them.", "values": {"surface_energy_J_per_m2": null, "work_function_eV": null}, "structure": {"cell": {"a": 7.773, "c": 3.699}, "sites": [["Zr", "3f", 0.4039, 0, 0], ["Zr", "3g", 0.7605, 0, 0.5], ["Fe", "1a", 0, 0, 0], ["Sb", "2d", "1/3", "2/3", 0.5]], "relaxed_in": "r²SCAN", "starting_structure": "a calculated one from the Materials Project", "slab": {"atoms": 54, "thickness_A": 11.1, "surface_cell": {"a": 7.77, "b": 13.46, "gamma": 90.0}}}, "ground_state": {"method": "r²SCAN", "program": "dft", "energy_above_hull_meV_per_atom": 0, "magnetic_order": "antiferromagnetic"}, "notes_on_the_results": {"notes": ["The slab, or the cell that it's set against, may not have kept the crystal's state of spins and orbitals. So its figures are unreliable, and none is given as a value."], "on_the_method": {"known_error": "None applies, since it gives no value."}}, "run_times": {"this_property": ["The learned potential PET-OMat, first guess at the structure, which DFT may not use (18 atoms): 11 s on 4 vCPUs (AMD EPYC).", "The learned potential PET-OMat, screening and relaxations of candidate slabs, 3 runs (at most 96 atoms): from 47 s (1 face) to 3.1 min (8 faces) on 16 vCPUs (AMD EPYC), summing to 6.5 min.", "r²SCAN relaxation in a fixed cell, 3 runs (spin-polarised, cell with vacuum): from 1.7 min (18 atoms, 50 k-points, 5 steps) to 12 min (54 atoms, 15 k-points, 10 steps) on 16 vCPUs (AMD EPYC), summing to 16 min.", "r²SCAN single point, 5 runs (spin-polarised): from 82 s (18 atoms, 630 k-points) to 3.5 min (36 atoms, 75 k-points, cell with vacuum) on 16 vCPUs (AMD EPYC), summing to 10 min.", "r²SCAN relaxation in a fixed cell (54 atoms, 15 k-points, spin-polarised, cell with vacuum, 8 steps): 9.9 min on 16 vCPUs (AMD EPYC).", "r²SCAN single point, 2 runs (54 atoms, 35 k-points, spin-polarised, cell with vacuum): 5.9 to 6.8 min each on 16 vCPUs (AMD EPYC).", "Together these used 15 vCPU-hours.", "These runs were for 4 cuts of its faces together."]}}